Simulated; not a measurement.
{"formula": "Ba3Ag2Au", "space_group": "Cmmm", "property": "optical response and colour of a metal", "method": {"name": "r²SCAN", "program": "dft", "known_error": "In our tests on 21 metals, its reflectance near 633 nm missed the measured one by 4 percentage points in the median, but by 19 to 28 in copper, TiN and AuAl₂, and in an earlier test by 38 in VN."}, "notes": ["The spectrum is that of independent particles, without local fields or spin–orbit coupling. The free electrons' damping isn't calculated, but taken as 0.1 eV. The transitions between bands are smeared by 0.1 eV, and their lifetimes, which would smooth peaks and dips, are left out.", "A reflectance is a flat surface's at normal incidence, and the colour is that of its mirror reflection in daylight. They and ε are means over polarisations. The film is free-standing and has that mean ε, and the sunlight is AM1.5G. The sphere is far smaller than the wavelength, and a value for a range is a mean over photon energy. The dip is the lowest clear local minimum from 390 to 750 nm, and its place is only rough.", "r²SCAN puts the filled d bands of Ag too high, so any transitions from them begin too low, in a true metal by some tenths of an eV.", "The lowest plasmon is taken as the first energy at which ε₁ rises through zero with an ε₂ under 2, or under 5 if that zero is sharp. The strongest peak of energy loss can lie far higher. Over 8 eV ε₁ often grazes zero, so the plasmon can be many eV wide, and another zero could have counted. Its energy hasn't been tested against measurement."], "values": {"unscreened_plasma_energy_of_free_electrons_eV": 4.46, "least_unscreened_plasma_energy_over_polarisations_eV": 4.41, "polarisation_of_plasmon_and_onset": "none, as they are those of the mean ε", "lowest_plasmon_eV": 8.81, "interband_onset_eV": null, "reflectance_percent": {"450 nm": 49, "550 nm": 35, "633 nm": 25, "650 nm": 26}, "permittivity_at_633_nm": {"ε1": 2.6, "ε2": 5.2}, "dip_in_reflectance": {"wavelength_nm": 630, "reflectance_percent": 25}, "interband_ε2": {"0.5 eV": 6.7, "0.75 eV": 2.5, "1 eV": 2.9, "1.25 eV": 5.0, "1.5 eV": 6.4, "2 eV": 5.3, "3 eV": 7.3, "5 eV": 4.5}, "colour_CIELAB": {"L*": 65, "a*": -3, "b*": -16, "C*": 16}, "sunlight_absorbed_by_an_opaque_piece_percent": 49, "daylight_through_a_10_nm_film_percent": 45, "width_of_hyperbolic_range_eV": 0.0, "absorption_of_a_small_sphere_in_water_um2_per_um3": {"400 to 700 nm": 23, "700 to 1350 nm": 18}, "mean_interband_ε2_from_800_to_2500_nm": 4.2}, "structure": {"cell": {"a": 5.709, "b": 17.189, "c": 8.11}, "sites": [["Ba", "4k", 0, 0, 0.2535], ["Ba", "8n", 0, 0.3308, 0.2581], ["Ag", "2b", 0.5, 0, 0], ["Ag", "2c", 0.5, 0, 0.5], ["Ag", "4i", 0, 0.1672, 0], ["Au", "4j", 0, 0.1626, 0.5]], "relaxed_in": "r²SCAN", "starting_structure": "a calculated one from the Alexandria database"}, "ground_state": {"method": "r²SCAN", "program": "dft", "energy_above_hull_meV_per_atom": 35, "magnetic_order": "none"}, "notes_on_the_results": {"notes": ["The free electrons' plasma energy is 4.46 eV (4.5 along a, 4.4 along b and 4.4 along c). The mean ε₁ first rises through zero at 1.80 eV, but with an ε₂ of 5.4 that is too damped to count as a plasmon. The lowest zero that is sharp, or has little loss, is the plasmon at 8.81 eV.", "Up to 8 eV, the mean ε₂ of the transitions between bands has local peaks of 6.4 at 1.5 eV and 12 at 2.6 eV. It is already over 1 at 0.3 eV, the lowest energy that is looked at, so no onset is given. A clear window, in which it stays under 1 just above the plasmon, is looked for only where the plasmon lies under 5 eV.", "Between 0.5 and 5 eV, a small sphere of it in water absorbs with its most prominent peak at 3.30 eV, where its cross-section for each volume is 64 μm² per μm³ and ε is −2.0 + 4.8i for the polarisation that absorbs most. The sphere's plasmon needs ε₁ near −3.5 and a small ε₂.", "From 4.11 eV to 4.68 eV, ε₁ is negative for one polarisation and positive for another, and that is the widest of several such stretches. But to count as hyperbolic it has to be larger in size than ε₂ in both, and no such range is 0.05 eV wide. Within that stretch it comes nearest at 4.39 eV, where ε is 0.04 + 4.6i along a, −0.26 + 4.4i along b and 0.26 + 4.4i along c."]}, "run_times": {"this_property": ["r²SCAN single point with independent-particle optics (12 atoms, 144 k-points, 227 bands, k·p interpolation between the k-points): 4.5 min on 4 vCPUs (Intel Xeon)."]}}